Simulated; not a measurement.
{"formula": "C7H7KO6S", "space_group": "P-1", "property": "orbital make-up of the electronic states", "method": {"name": "r²SCAN+rVV10, with Löwdin's projections of the states", "program": "our DFT code", "known_error": "In our tests on 61 crystals, our DFT code and VASP agreed within 0.05 eV on a centre and 1 point on a share nine times in ten, but another choice of orbitals often changes a share by 10 to 60% of itself, and typically moves a centre by 0.1 eV, or by 0.3 for an early metal's d and 0.7 for a metal's p."}, "notes": ["Our DFT code projects the states on free atoms' orbitals, made orthogonal by Löwdin's method, and our own script averages over energy, so counts and shares are approximate.", "A shell's centre is the mean energy of the middle 80% of its filled states, over all its element's atoms, and its marks are the means around their 10% and 90% points. Its count includes its share of the bonds, so a formally empty shell has one too.", "Energies are from the valence-band top, and states are counted down to −12 eV, or −17 for K 3p. A shell may have gaps between its marks, so its centre is a mean and needn't be a level. Weight in a distant band can pull a mark far out, and the centre too.", "The shares of the highest filled and the lowest empty state are means over any states that are degenerate with them. Those within 0.3 eV can differ, since a flatter band nearby can outweigh that state.", "The rest of the states lies in shells that aren't named, such as most elements' outer s, or in no orbital, as between the atoms. Most metals' empty p shells aren't projected on, so their neighbours' counts and shares take in part of that weight.", "The remaining notes are on the crystal's structure and ground state.", "The gap in r²SCAN+rVV10 is typically 20 to 30% too narrow, by our tests."], "caution": "Some of these results are doubtful; see the notes after them.", "structure": {"cell": {"a": 5.941, "b": 6.537, "c": 12.358, "alpha": 92.8, "beta": 96.39, "gamma": 106.06}, "sites": [["K", "2i", 0.1013, 0.3149, 0.1086], ["H", "2i", 0.1899, 0.8581, 0.2483], ["H", "2i", 0.3358, 0.3584, 0.4679], ["H", "2i", 0.3585, 0.8747, 0.4417], ["H", "2i", 0.4066, 0.8323, 0.7132], ["H", "2i", 0.4204, 0.7381, 0.8746], ["H", "2i", 0.5081, 0.3822, 0.6636], ["H", "2i", 0.4781, 0.0114, 0.1302], ["C", "2i", 0.0208, 0.7539, 0.4981], ["C", "2i", 0.0755, 0.8082, 0.3103], ["C", "2i", 0.1172, 0.7603, 0.6147], ["C", "2i", 0.1683, 0.2651, 0.7183], ["C", "2i", 0.1696, 0.8167, 0.4186], ["C", "2i", 0.2232, 0.3157, 0.5312], ["C", "2i", 0.3187, 0.3271, 0.6397], ["O", "2i", 0.0072, 0.2959, 0.3137], ["O", "2i", 0.1511, 0.0988, 0.9062], ["O", "2i", 0.253, 0.4832, 0.907], ["O", "2i", 0.3508, 0.8314, 0.6331], ["O", "2i", 0.4639, 0.7056, 0.1406], ["O", "2i", 0.5247, 0.85, 0.8386], ["S", "2i", 0.2867, 0.2851, 0.8578]], "relaxed_in": "r²SCAN+rVV10", "starting_structure": "a measured one from the Crystallography Open Database"}, "values": {"filled_shells": {"K 3p": {"electrons_per_atom": 6.0, "centre_eV": -11.18, "lower_mark_eV": -11.3, "upper_mark_eV": -11.1}, "H 1s": {"electrons_per_atom": 0.6, "centre_eV": -5.98, "lower_mark_eV": -9.5, "upper_mark_eV": -2.7}, "C 2p": {"electrons_per_atom": 2.7, "centre_eV": -4.46, "lower_mark_eV": -9.4, "upper_mark_eV": -0.6}, "O 2p": {"electrons_per_atom": 4.8, "centre_eV": -3.33, "lower_mark_eV": -7.4, "upper_mark_eV": -0.8}, "S 3p": {"electrons_per_atom": 1.5, "centre_eV": -6.62, "lower_mark_eV": -10.7, "upper_mark_eV": -4.2}}, "shares_within_0.3_eV_of_the_valence_band_top_percent": {"C 2p": 81, "O 2p": 18, "the rest": 1}, "shares_within_0.3_eV_of_the_conduction_band_bottom_percent": {"C 2p": 76, "O 2p": 18, "S 3p": 1, "the rest": 5}, "shares_of_the_highest_filled_state_percent": {"C 2p": 80, "O 2p": 20, "the rest": 1}, "shares_of_the_lowest_empty_state_percent": {"C 2p": 78, "O 2p": 15, "S 3p": 1, "H 1s": 1, "the rest": 5}}, "ground_state": {"method": "r²SCAN+rVV10", "program": "our DFT code", "energy_above_hull_meV_per_atom": 145, "magnetic_order": "none"}, "notes_on_the_results": {"notes": ["What a shell has below the lowest energy that is counted, as in the 2s bands of N, O and F, is left out, so its count can be short. That limit may run through a band here, so the marks and centres of S 3p may depend on it.", "The highest energy at which K 3p holds most of the states is −11.03 eV, and the next band begins 0.90 eV above that.", "The remaining notes are on the crystal's structure and ground state.", "Its volume ends 6% smaller than in the measured structure from which it began."]}, "run_times": {"this_property": ["Our DFT code, r²SCAN+rVV10 single point with density of states (44 atoms, 60 k-points, 450-point k-mesh for the density of states): 1.7 min on 16 vCPUs (AMD EPYC)."]}}